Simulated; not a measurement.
{"material": "amorphous SiO₂/largely crystalline HfO₂ with an oxide layer of 75% Ce and 25% V", "family": "dipole layers between amorphous silica and largely crystalline hafnia", "design": {"dopant": "V", "codopant": "Ce", "share": 75}, "added_cations_1e14_per_cm2": {"Ce": 5.44, "V": 1.81}, "method": "Learned potentials made this structure. NEP89 quenched the two films, and PET-MAD relaxed them, and then, with every mass set to 25 u, melted the middle of the stack at 5000 K, held it at 3200 K for 4.5 ps, cooled it to 1400 K in 9 ps and then to 100 K, and relaxed it. r²SCAN at 500 eV (PAW, Γ point, dipole correction) then relaxed it for up to 12 steps, towards 0.12 eV/Å. Atoms tagged 0 stayed where the potentials put them, and those tagged 2 moved as one body. The undoped stacks' and crystalline oxides' values were calculated beforehand in the DFT code, with the same PAW files. A threshold shift is the vacuum step of a blank, which is the same stack with a layer of HfO₂, less this stack's.", "check_against_measurements": "This method missed its check: for six elements, differences between mean shifts were 0.32 V off, where 0.25 was allowed and predicting no change gives 0.44. That supports a large change's direction, and not its size. The other quantities are unchecked. No measured shift was compared for Ce. No measured shift was compared for V.", "limits": "There is no silicon channel, gate metal or fixed charge, and the layer was put at the interface by hand. The potentials have no explicit long-range electrostatics. PET-MAD's energies favour large dipoles more than r²SCAN's do, so it probably exaggerates differences between layers. The slab's free faces can set its gap. The melt's height is fixed by an assumed volume for each oxide, which the added thickness mostly repeats.", "note": "This is one small glass. Its step scatters from glass to glass by 0.6 to 1.2 V, depending on the layer, so only the mean of many is a prediction. A state's shares are as the DFT code divides it among the atoms, and another division would give other shares.", "zero_of_the_shifts": "The blank only adds HfO₂ to HfO₂, which should shift nothing, yet its vacuum step lies 0.26 ± 0.05 V from that of the stack with no layer, for an unknown cause. So the zero of these shifts is unsure by about that much, and those from the blank were mostly more negative than the measured ones.", "threshold_shift_of_all_cells_V": {"mean": -0.461, "standard_error": 0.061, "cells": 122, "mean_from_the_stack_with_no_layer": -0.198}, "r2SCAN": {"vacuum_step_hafnia_less_silica_eV": -1.4, "slab_gap_eV": 1.269, "highest_filled_state_shares": {"O": 0.95, "Si": 0.0, "Hf": 0.05, "V": 0.0, "Ce": 0.0}, "lowest_empty_state_shares": {"O": 0.04, "Si": 0.0, "Hf": 0.0, "V": 0.0, "Ce": 0.96}, "threshold_shift_V": 0.309, "largest_force_left_eV_per_angstrom": 0.049, "dopants": {"Ce": {"effective_coordination_number": 4.86, "oxygen_bond_angstrom": 2.231, "share_of_its_oxygens_on_Si": 0.44, "share_of_its_oxygens_on_Hf": 0.48}, "V": {"effective_coordination_number": 4.52, "oxygen_bond_angstrom": 1.767, "share_of_its_oxygens_on_Si": 0.1, "share_of_its_oxygens_on_Hf": 0.9}}, "Si_O_Si_bridges": 40, "oxygens_on_one_Si": 16, "O_O_bonds": 0}, "structure_from_the_learned_potentials": {"cell_angstrom": [10.5, 10.5, 30.0], "elements": "O O O Si O O Si Si O O O O O O Si O O Si Si O O O Si O O Si Si Si Si O O O Si Si O O O O O O O O O Si O Si O O O O O O Si Si Si O Si O Si O Si O O Si O Si Si O O O O O O O Hf Hf O O O Hf O O O Hf O Hf Hf O O O O Hf O Hf O O Hf O Hf O Hf O O Hf O Hf O O O O O O Hf O O O O Hf Hf Hf O O O O O Hf O Hf O O O Hf Hf Hf O O Hf O Hf O O O O O V O Ce Ce Ce O O Ce Ce O O O V O O O O O O O Ce O O O O", "tags": "0101010001001100011110011111000000101000011100110011001110000000111100112121111221111222211111112111122221221222211122112221111212112112212211211111111111111111111111111", "positions_angstrom": [[1.491, 1.993, 8.998], [2.456, 3.58, 10.786], [9.067, 2.102, 5.492], [7.999, 8.426, 13.734], [9.126, 8.83, 7.649], [9.136, 8.696, 12.581], [10.117, 4.784, 8.373], [3.852, 3.66, 6.661], [1.049, 8.034, 7.716], [6.169, 6.09, 10.792], [8.272, 7.332, 5.649], [5.706, 0.946, 8.219], [7.57, 2.298, 9.695], [0.353, 10.148, 9.116], [5.2, 6.271, 7.275], [8.322, 10.027, 5.454], [3.523, 3.583, 8.221], [0.73, 0.938, 10.0], [2.893, 3.399, 16.169], [0.627, 7.108, 12.302], [8.653, 6.374, 11.56], [2.605, 4.09, 5.748], [10.39, 8.672, 8.652], [1.503, 3.7, 15.434], [9.622, 4.611, 13.849], [8.891, 2.926, 10.432], [7.121, 6.337, 12.054], [8.235, 3.985, 13.349], [1.323, 4.971, 6.123], [8.034, 4.657, 5.845], [4.728, 7.453, 6.269], [4.507, 6.543, 8.723], [7.152, 0.854, 8.97], [3.943, 8.838, 6.565], [3.563, 5.884, 11.003], [4.949, 4.838, 6.571], [9.704, 4.306, 9.892], [9.481, 3.463, 7.669], [6.614, 1.457, 5.773], [8.233, 0.871, 7.751], [0.058, 4.29, 5.383], [6.739, 10.187, 9.976], [1.996, 5.007, 12.9], [4.742, 6.688, 10.298], [1.112, 4.947, 7.751], [1.286, 8.006, 6.104], [9.918, 1.696, 10.532], [3.928, 1.666, 10.098], [4.82, 10.1, 6.138], [6.773, 6.34, 7.536], [8.418, 3.265, 11.94], [10.065, 7.894, 10.035], [9.26, 3.594, 6.052], [5.319, 1.043, 6.628], [2.88, 2.72, 9.441], [4.639, 8.2, 10.814], [3.164, 4.612, 11.851], [9.29, 6.03, 7.734], [9.034, 8.709, 6.025], [0.013, 8.662, 5.375], [8.076, 6.075, 6.652], [2.578, 8.879, 5.715], [1.52, 6.485, 5.626], [8.101, 0.973, 6.128], [1.697, 0.59, 11.237], [1.667, 6.52, 13.378], [9.769, 7.556, 11.594], [2.985, 7.439, 13.358], [3.565, 8.89, 8.144], [4.25, 2.17, 6.232], [4.272, 3.793, 12.678], [6.779, 7.645, 12.941], [6.944, 5.336, 23.918], [10.273, 6.546, 17.092], [4.232, 5.574, 24.018], [2.83, 8.833, 19.93], [6.006, 0.196, 20.535], [3.724, 4.794, 16.458], [4.987, 8.378, 19.206], [4.349, 1.671, 24.058], [8.256, 0.222, 24.06], [7.5, 3.135, 14.546], [2.464, 3.67, 20.645], [6.879, 9.227, 19.138], [1.516, 9.155, 18.193], [7.014, 7.264, 23.232], [1.45, 3.53, 22.449], [5.311, 7.286, 24.451], [0.03, 3.454, 24.037], [1.198, 9.972, 20.575], [1.395, 9.124, 15.556], [1.384, 2.947, 19.079], [0.38, 1.844, 21.815], [4.818, 7.086, 17.524], [0.158, 1.286, 18.864], [8.483, 4.858, 16.312], [9.607, 9.044, 23.853], [2.619, 6.958, 21.024], [3.065, 5.488, 19.744], [2.87, 7.111, 18.473], [8.985, 2.005, 19.915], [8.073, 8.022, 24.625], [8.359, 6.147, 22.087], [9.222, 5.073, 23.612], [5.74, 1.92, 22.625], [10.419, 4.87, 15.624], [2.763, 2.08, 22.976], [4.943, 5.361, 22.203], [8.459, 0.021, 19.498], [2.378, 4.986, 23.455], [3.027, 10.463, 24.217], [8.532, 8.977, 22.143], [6.434, 3.842, 22.47], [3.494, 0.327, 19.385], [3.362, 9.496, 21.851], [1.127, 6.439, 14.927], [10.306, 6.733, 24.098], [4.222, 8.9, 23.687], [1.591, 7.591, 16.796], [6.505, 10.198, 16.002], [4.68, 3.621, 24.532], [5.54, 10.481, 24.178], [8.067, 3.261, 23.516], [3.968, 2.722, 15.127], [6.285, 3.484, 16.82], [6.44, 4.093, 18.791], [7.278, 3.77, 20.656], [9.434, 1.766, 23.395], [8.501, 8.035, 18.828], [0.255, 0.316, 24.005], [4.878, 5.453, 18.925], [8.131, 6.795, 16.854], [6.876, 0.081, 22.552], [10.19, 9.42, 19.207], [4.701, 10.375, 15.478], [2.926, 7.314, 23.913], [1.736, 0.184, 22.484], [3.578, 7.775, 16.151], [1.342, 6.791, 22.706], [5.847, 8.735, 22.284], [8.302, 1.402, 21.722], [0.18, 5.153, 21.989], [0.884, 8.76, 22.821], [4.997, 2.659, 19.429], [5.031, 0.981, 19.343], [7.972, 2.713, 18.329], [4.443, 10.037, 9.936], [2.95, 1.721, 12.705], [0.717, 0.544, 16.414], [2.032, 0.765, 14.355], [8.487, 7.54, 15.012], [9.365, 5.987, 20.051], [3.333, 9.291, 14.304], [9.796, 9.88, 17.161], [9.813, 2.784, 16.349], [5.998, 0.328, 18.03], [8.09, 2.847, 16.425], [1.694, 4.801, 18.465], [6.125, 6.158, 16.269], [7.017, 5.096, 13.129], [7.387, 9.783, 14.313], [0.144, 7.548, 20.143], [4.065, 0.027, 12.515], [7.608, 5.714, 18.655], [5.413, 4.365, 15.012], [2.426, 2.36, 17.387], [7.788, 1.219, 16.201], [6.606, 8.478, 17.146], [10.116, 3.706, 19.752]]}, "structure_after_r2SCAN": {"cell_angstrom": [10.5, 10.5, 30.0], "elements": "O O O Si O O Si Si O O O O O O Si O O Si Si O O O Si O O Si Si Si Si O O O Si Si O O O O O O O O O Si O Si O O O O O O Si Si Si O Si O Si O Si O O Si O Si Si O O O O O O O Hf Hf O O O Hf O O O Hf O Hf Hf O O O O Hf O Hf O O Hf O Hf O Hf O O Hf O Hf O O O O O O Hf O O O O Hf Hf Hf O O O O O Hf O Hf O O O Hf Hf Hf O O Hf O Hf O O O O O V O Ce Ce Ce O O Ce Ce O O O V O O O O O O O Ce O O O O", "tags": "0101010001001100011110011111000000101000011100110011001110000000111100112121111221111222211111112111122221221222211122112221111212112112212211211111111111111111111111111", "positions_angstrom": [[1.491, 1.993, 8.998], [2.537, 3.48, 10.772], [9.067, 2.102, 5.492], [7.85, 8.281, 13.6], [9.126, 8.83, 7.649], [8.974, 8.589, 12.451], [10.117, 4.784, 8.373], [3.852, 3.66, 6.661], [1.049, 8.034, 7.716], [5.955, 5.812, 10.825], [8.272, 7.332, 5.649], [5.706, 0.946, 8.219], [7.454, 2.36, 9.626], [0.438, 10.102, 9.141], [5.2, 6.271, 7.275], [8.322, 10.027, 5.454], [3.523, 3.583, 8.221], [0.668, 0.96, 9.959], [2.812, 3.02, 15.873], [0.368, 6.88, 12.307], [8.474, 6.298, 11.339], [2.605, 4.09, 5.748], [10.39, 8.672, 8.652], [1.437, 3.334, 15.107], [9.646, 4.403, 13.817], [8.826, 2.922, 10.324], [7.007, 6.154, 11.977], [8.255, 3.828, 13.289], [1.323, 4.971, 6.123], [8.034, 4.657, 5.845], [4.728, 7.453, 6.269], [4.507, 6.543, 8.723], [7.152, 0.854, 8.97], [3.943, 8.838, 6.565], [3.344, 5.897, 10.894], [4.949, 4.838, 6.571], [9.699, 4.298, 9.885], [9.481, 3.463, 7.669], [6.614, 1.457, 5.773], [8.233, 0.871, 7.751], [0.058, 4.29, 5.383], [6.787, 10.17, 9.97], [1.868, 4.839, 12.776], [4.643, 6.614, 10.301], [1.112, 4.947, 7.751], [1.286, 8.006, 6.104], [9.756, 1.623, 10.281], [3.891, 1.54, 10.027], [4.82, 10.1, 6.138], [6.773, 6.34, 7.536], [8.43, 3.148, 11.866], [10.059, 7.844, 9.999], [9.26, 3.594, 6.052], [5.319, 1.043, 6.628], [2.907, 2.66, 9.406], [4.682, 8.113, 10.854], [3.118, 4.608, 11.789], [9.29, 6.03, 7.734], [9.034, 8.709, 6.025], [0.013, 8.662, 5.375], [8.076, 6.075, 6.652], [2.578, 8.879, 5.715], [1.52, 6.485, 5.626], [8.101, 0.973, 6.128], [1.463, 0.751, 11.34], [1.49, 6.321, 13.295], [9.618, 7.439, 11.495], [2.769, 7.288, 13.197], [3.565, 8.89, 8.144], [4.25, 2.17, 6.232], [4.29, 3.955, 12.673], [6.636, 7.457, 12.849], [6.911, 5.041, 23.681], [10.16, 6.319, 16.968], [4.199, 5.278, 23.781], [2.738, 8.549, 19.713], [5.901, -0.065, 20.343], [3.649, 4.402, 16.195], [4.86, 8.154, 18.984], [4.315, 1.376, 23.82], [8.223, -0.073, 23.823], [7.478, 2.907, 14.393], [2.319, 3.41, 20.326], [6.778, 8.969, 18.981], [1.421, 8.925, 17.966], [6.98, 6.969, 22.994], [1.417, 3.234, 22.212], [5.277, 6.991, 24.214], [-0.003, 3.159, 23.8], [1.117, 9.687, 20.354], [1.302, 8.865, 15.323], [1.25, 2.66, 18.771], [0.335, 1.563, 21.585], [4.734, 6.889, 17.307], [0.048, 0.981, 18.639], [8.418, 4.62, 16.147], [9.573, 8.749, 23.616], [2.546, 6.626, 20.759], [2.924, 5.2, 19.412], [2.762, 6.848, 18.221], [8.889, 1.727, 19.693], [8.039, 7.727, 24.387], [8.326, 5.852, 21.85], [9.189, 4.778, 23.374], [5.706, 1.625, 22.387], [10.408, 4.565, 15.63], [2.729, 1.785, 22.738], [4.909, 5.066, 21.966], [8.354, -0.246, 19.263], [2.345, 4.691, 23.218], [2.994, 10.168, 23.98], [8.498, 8.682, 21.905], [6.401, 3.547, 22.232], [3.388, 0.084, 19.178], [3.31, 9.183, 21.602], [1.069, 6.152, 14.866], [10.272, 6.438, 23.86], [4.188, 8.605, 23.45], [1.494, 7.362, 16.599], [6.441, 10.007, 15.874], [4.646, 3.326, 24.295], [5.507, 10.186, 23.94], [8.034, 2.966, 23.279], [3.904, 2.371, 14.822], [6.217, 3.219, 16.629], [6.331, 3.846, 18.591], [7.232, 3.496, 20.419], [9.4, 1.47, 23.157], [8.392, 7.759, 18.686], [0.221, 0.021, 23.768], [4.762, 5.21, 18.661], [8.058, 6.586, 16.684], [6.843, -0.214, 22.314], [10.101, 9.145, 18.997], [4.622, 10.119, 15.389], [2.892, 7.019, 23.676], [1.702, -0.111, 22.247], [3.484, 7.511, 15.92], [1.309, 6.496, 22.469], [5.814, 8.44, 22.047], [8.251, 1.113, 21.495], [0.137, 4.856, 21.745], [0.851, 8.465, 22.583], [4.892, 2.426, 19.259], [4.921, 0.741, 19.164], [7.853, 2.454, 18.141], [4.517, 9.956, 9.931], [2.836, 1.692, 12.72], [0.567, 0.263, 16.159], [1.905, 0.564, 14.302], [8.376, 7.413, 14.869], [9.292, 5.685, 19.823], [3.253, 9.117, 14.131], [9.68, 9.534, 16.939], [9.803, 2.588, 16.354], [5.903, 0.111, 17.859], [8.038, 2.632, 16.275], [1.55, 4.5, 18.069], [6.045, 5.932, 16.088], [7.059, 4.956, 13.091], [7.192, 9.635, 14.118], [0.113, 7.242, 19.852], [3.914, -0.04, 12.411], [7.516, 5.453, 18.46], [5.366, 4.142, 14.806], [2.34, 2.018, 17.108], [7.814, 0.99, 15.995], [6.543, 8.26, 16.98], [10.02, 3.428, 19.496]]}, "run_times": ["melt and quench of 2 cells with the learned potential PET-MAD, 64 runs (169 atoms): 2,076 to 7,426 s each on 4 vCPUs (AMD EPYC, Intel Xeon).", "r²SCAN relaxation, 126 runs (169 atoms): 527 to 4,284 s each on 16 vCPUs (AMD EPYC, Intel Xeon).", "HSE06 single point, 4 runs (169 atoms): 1,064 to 1,341 s each on 16 vCPUs (AMD EPYC, Intel Xeon).", "r²SCAN relaxation, with no result as it passed its time limit: 21,604 s on 16 vCPUs (Intel Xeon)."]}